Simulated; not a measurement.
{"series": "Sb on Zn in Zn₂SnO₄", "what_changes": "the dopant's concentration, and with it the shape of its ordered array", "about": "These values are gathered from the members' own records, and the series may have further members that aren't given here. A pair of members is compared in the methods that have both. The methods disagree on it if two put it in opposite orders, each by more than any stated margin, and it's otherwise too close to tell if one is within that margin. Signs are counted likewise. A percentage is null where the mean size is within the margin. Agreement between methods doesn't show that they're right.", "quantities": [{"quantity": "free electrons for each dopant, with holes negative", "methods_and_checks": ["Plane-wave PAW calculations in VASP 6.6.1 (our patched build) of ordered supercells with the undoped lattice, on r²SCAN's structures (with rVV10 in a layered host), with no spin–orbit coupling. Our own script unfolds their bands onto the host's."], "members": [{"member": "3.12% of the Zn sites (7.7×10²⁰ cm⁻³)", "note": "It takes the site Zn 4c, beside 4 O. In r²SCAN, TASK and LAK its effect on the Fermi level is uncertain.", "r²SCAN": 1.0, "TASK": 1.0, "LAK": 1.0}, {"member": "6.25% of the Zn sites (1.5×10²¹ cm⁻³)", "note": "It takes the site Zn 4c, beside 4 O. In HSE06, r²SCAN, TASK and LAK its effect on the Fermi level is uncertain.", "HSE06": 1.0, "r²SCAN": 1.0, "TASK": 1.0, "LAK": 1.0}, {"member": "12.5% of the Zn sites (3.1×10²¹ cm⁻³)", "note": "It takes the site Zn 4c, beside 4 O. In HSE06, r²SCAN and LAK its carriers are neither clearly free nor clearly bound. In TASK its effect on the Fermi level is uncertain. In HSE06, r²SCAN and LAK a band edge isn't well defined. In TASK it mixes so much with the band that its mass is rough.", "TASK": 1.0}], "agreement": {"margin": 0.15, "all methods": {"on_each_member's_sign": {"agree": 2, "disagree": 0}, "on_each_pair's_order": {"agree": 0, "disagree": 0, "too_close_to_tell": 1}}, "r²SCAN against TASK": {"on_each_member's_sign": {"agree": 2, "disagree": 0}, "on_each_pair's_order": {"agree": 0, "disagree": 0, "too_close_to_tell": 1}, "mean_difference": 0.0, "mean_absolute_difference_as_percent_of_the_mean_size": 0.0, "mean_absolute_difference_in_changes_between_members_as_percent_of_their_mean_size": null}, "LAK against TASK": {"on_each_member's_sign": {"agree": 2, "disagree": 0}, "on_each_pair's_order": {"agree": 0, "disagree": 0, "too_close_to_tell": 1}, "mean_difference": 0.0, "mean_absolute_difference_as_percent_of_the_mean_size": 0.0, "mean_absolute_difference_in_changes_between_members_as_percent_of_their_mean_size": null}}}, {"quantity": "the change in the gap between the host's band edges, at the undoped lattice, in eV", "methods_and_checks": ["Plane-wave PAW calculations in VASP 6.6.1 (our patched build) of ordered supercells with the undoped lattice, on r²SCAN's structures (with rVV10 in a layered host), with no spin–orbit coupling. Our own script unfolds their bands onto the host's. None of these functionals has the carriers' dynamical screening, which narrows a real doped crystal's gap, and only the hybrid has part of their exchange. The gap's narrowing by carriers missed our check: for Si in β-Ga₂O₃ and Zn in GaAs, HSE06 gave only about 12% of that inferred from measurements, and the meta-GGAs about 5%. It missed our check on the differences between one host's dopants. The array's shape matters. For 147 dopants in two shapes of cell, scaled to one concentration, r²SCAN's change of gap differed by a median of 0.012 eV (28% of it), and for one in ten by over 0.04 eV, or more than its own size. The edges are the host's own, at 0.56 of the way from Γ to Z and at Γ, and each is the mean of any states that the dopant splits, at one k-point of the cell. Its own states, a split-off one or another valley may lie further into the gap."], "members": [{"member": "3.12% of the Zn sites (7.7×10²⁰ cm⁻³)", "note": "It takes the site Zn 4c, beside 4 O. In r²SCAN, TASK and LAK its effect on the Fermi level is uncertain.", "r²SCAN": 0.333, "TASK": 0.224, "LAK": 0.318}, {"member": "6.25% of the Zn sites (1.5×10²¹ cm⁻³)", "note": "It takes the site Zn 4c, beside 4 O. In HSE06, r²SCAN, TASK and LAK its effect on the Fermi level is uncertain.", "HSE06": 0.438, "r²SCAN": 0.638, "TASK": 0.451, "LAK": 0.618}, {"member": "12.5% of the Zn sites (3.1×10²¹ cm⁻³)", "note": "It takes the site Zn 4c, beside 4 O. In HSE06, r²SCAN and LAK its carriers are neither clearly free nor clearly bound. In TASK its effect on the Fermi level is uncertain. In HSE06, r²SCAN and LAK a band edge isn't well defined. In TASK it mixes so much with the band that its mass is rough.", "TASK": 0.582}], "agreement": {"margin": 0.01, "all methods": {"on_each_member's_sign": {"agree": 2, "disagree": 0}, "on_each_pair's_order": {"agree": 1, "disagree": 0}}, "r²SCAN against TASK": {"on_each_member's_sign": {"agree": 2, "disagree": 0}, "on_each_pair's_order": {"agree": 1, "disagree": 0}, "mean_difference": 0.148, "mean_absolute_difference_as_percent_of_the_mean_size": 43.9, "mean_absolute_difference_in_changes_between_members_as_percent_of_their_mean_size": 34.4}, "LAK against TASK": {"on_each_member's_sign": {"agree": 2, "disagree": 0}, "on_each_pair's_order": {"agree": 1, "disagree": 0}, "mean_difference": 0.131, "mean_absolute_difference_as_percent_of_the_mean_size": 38.7, "mean_absolute_difference_in_changes_between_members_as_percent_of_their_mean_size": 32.2}}}, {"quantity": "the change in the gap once the lattice is free, in eV", "methods_and_checks": ["Plane-wave PAW calculations in VASP 6.6.1 (our patched build) of ordered supercells with the undoped lattice, on r²SCAN's structures (with rVV10 in a layered host), with no spin–orbit coupling. Our own script unfolds their bands onto the host's. None of these functionals has the carriers' dynamical screening, which narrows a real doped crystal's gap, and only the hybrid has part of their exchange. The gap's narrowing by carriers missed our check: for Si in β-Ga₂O₃ and Zn in GaAs, HSE06 gave only about 12% of that inferred from measurements, and the meta-GGAs about 5%. It missed our check on the differences between one host's dopants. The array's shape matters. For 147 dopants in two shapes of cell, scaled to one concentration, r²SCAN's change of gap differed by a median of 0.012 eV (28% of it), and for one in ten by over 0.04 eV, or more than its own size. The edges are the host's own, at 0.56 of the way from Γ to Z and at Γ, and each is the mean of any states that the dopant splits, at one k-point of the cell. Its own states, a split-off one or another valley may lie further into the gap. To that is added the undoped host's change of gap, in r²SCAN, under the strain that would free the doped cell."], "members": [{"member": "3.12% of the Zn sites (7.7×10²⁰ cm⁻³)", "note": "It takes the site Zn 4c, beside 4 O. In r²SCAN, TASK and LAK its effect on the Fermi level is uncertain.", "r²SCAN": 0.277, "TASK": 0.169, "LAK": 0.262}, {"member": "6.25% of the Zn sites (1.5×10²¹ cm⁻³)", "note": "It takes the site Zn 4c, beside 4 O. In HSE06, r²SCAN, TASK and LAK its effect on the Fermi level is uncertain.", "HSE06": 0.328, "r²SCAN": 0.528, "TASK": 0.341, "LAK": 0.508}, {"member": "12.5% of the Zn sites (3.1×10²¹ cm⁻³)", "note": "It takes the site Zn 4c, beside 4 O. In HSE06, r²SCAN and LAK its carriers are neither clearly free nor clearly bound. In TASK its effect on the Fermi level is uncertain. In HSE06, r²SCAN and LAK a band edge isn't well defined. In TASK it mixes so much with the band that its mass is rough.", "TASK": 0.365}], "agreement": {"margin": 0.01, "all methods": {"on_each_member's_sign": {"agree": 2, "disagree": 0}, "on_each_pair's_order": {"agree": 1, "disagree": 0}}, "r²SCAN against TASK": {"on_each_member's_sign": {"agree": 2, "disagree": 0}, "on_each_pair's_order": {"agree": 1, "disagree": 0}, "mean_difference": 0.148, "mean_absolute_difference_as_percent_of_the_mean_size": 57.8, "mean_absolute_difference_in_changes_between_members_as_percent_of_their_mean_size": 45.9}, "LAK against TASK": {"on_each_member's_sign": {"agree": 2, "disagree": 0}, "on_each_pair's_order": {"agree": 1, "disagree": 0}, "mean_difference": 0.13, "mean_absolute_difference_as_percent_of_the_mean_size": 51.0, "mean_absolute_difference_in_changes_between_members_as_percent_of_their_mean_size": 43.0}}}, {"quantity": "the Fermi level's depth into the conduction band, in eV", "methods_and_checks": ["Plane-wave PAW calculations in VASP 6.6.1 (our patched build) of ordered supercells with the undoped lattice, on r²SCAN's structures (with rVV10 in a layered host), with no spin–orbit coupling. Our own script unfolds their bands onto the host's. The rise of the absorption edge, or of the Fermi level over the valence edge, missed our check: for 10 donors in oxides and GaN, HSE06's was always above the measured one, by a median of 0.24 eV, or 82%, and the meta-GGAs' by 0.23 to 0.29 eV. It had the right order in 39 of the 41 pairs of one lab's samples that differ by over 0.05 eV. Between two shapes of cell, for 120 donors and acceptors in r²SCAN, the dopant's effect on the Fermi level differed by a median of 0.006 eV (2% of its depth), and for one in ten by over 0.04 eV (9%). Its effect on the mass differed by under 4% of the mass for nine in ten."], "members": [{"member": "3.12% of the Zn sites (7.7×10²⁰ cm⁻³)", "note": "It takes the site Zn 4c, beside 4 O. In r²SCAN, TASK and LAK its effect on the Fermi level is uncertain.", "r²SCAN": 0.737, "TASK": 0.727, "LAK": 0.735}, {"member": "6.25% of the Zn sites (1.5×10²¹ cm⁻³)", "note": "It takes the site Zn 4c, beside 4 O. In HSE06, r²SCAN, TASK and LAK its effect on the Fermi level is uncertain.", "HSE06": 0.95, "r²SCAN": 0.846, "TASK": 0.876, "LAK": 0.859}, {"member": "12.5% of the Zn sites (3.1×10²¹ cm⁻³)", "note": "It takes the site Zn 4c, beside 4 O. In HSE06, r²SCAN and LAK its carriers are neither clearly free nor clearly bound. In TASK its effect on the Fermi level is uncertain. In HSE06, r²SCAN and LAK a band edge isn't well defined. In TASK it mixes so much with the band that its mass is rough.", "TASK": 1.117}], "agreement": {"margin": 0.03, "all methods": {"on_each_member's_sign": {"agree": 2, "disagree": 0}, "on_each_pair's_order": {"agree": 1, "disagree": 0}}, "r²SCAN against TASK": {"on_each_member's_sign": {"agree": 2, "disagree": 0}, "on_each_pair's_order": {"agree": 1, "disagree": 0}, "mean_difference": -0.01, "mean_absolute_difference_as_percent_of_the_mean_size": 2.5, "mean_absolute_difference_in_changes_between_members_as_percent_of_their_mean_size": 26.8}, "LAK against TASK": {"on_each_member's_sign": {"agree": 2, "disagree": 0}, "on_each_pair's_order": {"agree": 1, "disagree": 0}, "mean_difference": -0.0045, "mean_absolute_difference_as_percent_of_the_mean_size": 1.6, "mean_absolute_difference_in_changes_between_members_as_percent_of_their_mean_size": 16.8}}}, {"quantity": "the electrons' optical mass, in free electron masses", "methods_and_checks": ["Plane-wave PAW calculations in VASP 6.6.1 (our patched build) of ordered supercells with the undoped lattice, on r²SCAN's structures (with rVV10 in a layered host), with no spin–orbit coupling. Our own script unfolds their bands onto the host's. The masses missed our check against measured plasma energies: for 10 pairs of host and dopant, HSE06's median error was 32%, and the meta-GGAs' 19 to 34%. In HSE06, Mo in In₂O₃ got no mass, and counts as a miss. P in Ge was within 1%, Sn in In₂O₃ about 10% too light, C in GaAs 45% too heavy, and Nb in SrTiO₃ 65% too light. Two labs' masses for Al in ZnO themselves differ by a factor of 1.8. Between two shapes of cell, for 120 donors and acceptors in r²SCAN, the dopant's effect on the Fermi level differed by a median of 0.006 eV (2% of its depth), and for one in ten by over 0.04 eV (9%). Its effect on the mass differed by under 4% of the mass for nine in ten."], "members": [{"member": "3.12% of the Zn sites (7.7×10²⁰ cm⁻³)", "note": "It takes the site Zn 4c, beside 4 O. In r²SCAN, TASK and LAK its effect on the Fermi level is uncertain.", "r²SCAN": 0.441, "TASK": 0.456, "LAK": 0.441}, {"member": "6.25% of the Zn sites (1.5×10²¹ cm⁻³)", "note": "It takes the site Zn 4c, beside 4 O. In HSE06, r²SCAN, TASK and LAK its effect on the Fermi level is uncertain.", "HSE06": 0.501, "r²SCAN": 0.536, "TASK": 0.551, "LAK": 0.531}, {"member": "12.5% of the Zn sites (3.1×10²¹ cm⁻³)", "note": "It takes the site Zn 4c, beside 4 O. In HSE06, r²SCAN and LAK its carriers are neither clearly free nor clearly bound. In TASK its effect on the Fermi level is uncertain. In HSE06, r²SCAN and LAK a band edge isn't well defined. In TASK it mixes so much with the band that its mass is rough.", "TASK": 0.809}], "agreement": {"margin": 0.06, "all methods": {"on_each_member's_sign": {"agree": 2, "disagree": 0}, "on_each_pair's_order": {"agree": 1, "disagree": 0}}, "r²SCAN against TASK": {"on_each_member's_sign": {"agree": 2, "disagree": 0}, "on_each_pair's_order": {"agree": 1, "disagree": 0}, "mean_difference": -0.015, "mean_absolute_difference_as_percent_of_the_mean_size": 3.0, "mean_absolute_difference_in_changes_between_members_as_percent_of_their_mean_size": 0.0}, "LAK against TASK": {"on_each_member's_sign": {"agree": 2, "disagree": 0}, "on_each_pair's_order": {"agree": 1, "disagree": 0}, "mean_difference": -0.0175, "mean_absolute_difference_as_percent_of_the_mean_size": 3.5, "mean_absolute_difference_in_changes_between_members_as_percent_of_their_mean_size": 5.3}}}, {"quantity": "the electrons' optical mass over that of the undoped host's rigid bands with as many, less one, in %", "methods_and_checks": ["Plane-wave PAW calculations in VASP 6.6.1 (our patched build) of ordered supercells with the undoped lattice, on r²SCAN's structures (with rVV10 in a layered host), with no spin–orbit coupling. Our own script unfolds their bands onto the host's. Between two shapes of cell, for 120 donors and acceptors in r²SCAN, the dopant's effect on the Fermi level differed by a median of 0.006 eV (2% of its depth), and for one in ten by over 0.04 eV (9%). Its effect on the mass differed by under 4% of the mass for nine in ten."], "members": [{"member": "3.12% of the Zn sites (7.7×10²⁰ cm⁻³)", "note": "It takes the site Zn 4c, beside 4 O. In r²SCAN, TASK and LAK its effect on the Fermi level is uncertain.", "r²SCAN": 11.0, "TASK": 10.0, "LAK": 10.0}, {"member": "6.25% of the Zn sites (1.5×10²¹ cm⁻³)", "note": "It takes the site Zn 4c, beside 4 O. In HSE06, r²SCAN, TASK and LAK its effect on the Fermi level is uncertain.", "HSE06": 11.0, "r²SCAN": 15.0, "TASK": 14.0, "LAK": 15.0}, {"member": "12.5% of the Zn sites (3.1×10²¹ cm⁻³)", "note": "It takes the site Zn 4c, beside 4 O. In HSE06, r²SCAN and LAK its carriers are neither clearly free nor clearly bound. In TASK its effect on the Fermi level is uncertain. In HSE06, r²SCAN and LAK a band edge isn't well defined. In TASK it mixes so much with the band that its mass is rough.", "TASK": 32.0}], "agreement": {"margin": 8.0, "all methods": {"on_each_member's_sign": {"agree": 2, "disagree": 0}, "on_each_pair's_order": {"agree": 0, "disagree": 0, "too_close_to_tell": 1}}, "r²SCAN against TASK": {"on_each_member's_sign": {"agree": 2, "disagree": 0}, "on_each_pair's_order": {"agree": 0, "disagree": 0, "too_close_to_tell": 1}, "mean_difference": 1.0, "mean_absolute_difference_as_percent_of_the_mean_size": 8.3, "mean_absolute_difference_in_changes_between_members_as_percent_of_their_mean_size": null}, "LAK against TASK": {"on_each_member's_sign": {"agree": 2, "disagree": 0}, "on_each_pair's_order": {"agree": 0, "disagree": 0, "too_close_to_tell": 1}, "mean_difference": 0.5, "mean_absolute_difference_as_percent_of_the_mean_size": 4.2, "mean_absolute_difference_in_changes_between_members_as_percent_of_their_mean_size": null}}}, {"quantity": "the rise of the vertical absorption edge with electrons, at the undoped lattice, in eV", "methods_and_checks": ["Plane-wave PAW calculations in VASP 6.6.1 (our patched build) of ordered supercells with the undoped lattice, on r²SCAN's structures (with rVV10 in a layered host), with no spin–orbit coupling. Our own script unfolds their bands onto the host's. None of these functionals has the carriers' dynamical screening, which narrows a real doped crystal's gap, and only the hybrid has part of their exchange. The rise of the absorption edge, or of the Fermi level over the valence edge, missed our check: for 10 donors in oxides and GaN, HSE06's was always above the measured one, by a median of 0.24 eV, or 82%, and the meta-GGAs' by 0.23 to 0.29 eV. It had the right order in 39 of the 41 pairs of one lab's samples that differ by over 0.05 eV."], "members": [{"member": "3.12% of the Zn sites (7.7×10²⁰ cm⁻³)", "note": "It takes the site Zn 4c, beside 4 O. In r²SCAN, TASK and LAK its effect on the Fermi level is uncertain.", "r²SCAN": 1.062, "TASK": 0.941, "LAK": 1.047}, {"member": "6.25% of the Zn sites (1.5×10²¹ cm⁻³)", "note": "It takes the site Zn 4c, beside 4 O. In HSE06, r²SCAN, TASK and LAK its effect on the Fermi level is uncertain.", "HSE06": 1.386, "r²SCAN": 1.477, "TASK": 1.319, "LAK": 1.47}, {"member": "12.5% of the Zn sites (3.1×10²¹ cm⁻³)", "note": "It takes the site Zn 4c, beside 4 O. In HSE06, r²SCAN and LAK its carriers are neither clearly free nor clearly bound. In TASK its effect on the Fermi level is uncertain. In HSE06, r²SCAN and LAK a band edge isn't well defined. In TASK it mixes so much with the band that its mass is rough.", "TASK": 1.689}], "agreement": {"margin": 0.03, "all methods": {"on_each_member's_sign": {"agree": 2, "disagree": 0}, "on_each_pair's_order": {"agree": 1, "disagree": 0}}, "r²SCAN against TASK": {"on_each_member's_sign": {"agree": 2, "disagree": 0}, "on_each_pair's_order": {"agree": 1, "disagree": 0}, "mean_difference": 0.14, "mean_absolute_difference_as_percent_of_the_mean_size": 12.3, "mean_absolute_difference_in_changes_between_members_as_percent_of_their_mean_size": 9.8}, "LAK against TASK": {"on_each_member's_sign": {"agree": 2, "disagree": 0}, "on_each_pair's_order": {"agree": 1, "disagree": 0}, "mean_difference": 0.129, "mean_absolute_difference_as_percent_of_the_mean_size": 11.4, "mean_absolute_difference_in_changes_between_members_as_percent_of_their_mean_size": 11.9}}}, {"quantity": "the lattice's mean linear strain over the dopants' density, in Å³", "methods_and_checks": ["r²SCAN in VASP 6.6.1 (our patched build): the stress of an ordered supercell, relaxed at the undoped lattice, over the host's stiffness. Against measured lattices, for 17 dopants in Si, Ge, diamond, GaAs, GaSb and two oxides, the median error in the strain over the dopants' density was 0.25 Å³, or 9%, with every sign right, which passed our check. In those oxides, Nb's in SrTiO₃ was 1% too large, and Sn's in In₂O₃ 37% too small. It has no layered host."], "members": [{"member": "3.12% of the Zn sites (7.7×10²⁰ cm⁻³)", "note": "It takes the site Zn 4c, beside 4 O. In r²SCAN, TASK and LAK its effect on the Fermi level is uncertain.", "r²SCAN": 5.59}, {"member": "6.25% of the Zn sites (1.5×10²¹ cm⁻³)", "note": "It takes the site Zn 4c, beside 4 O. In HSE06, r²SCAN, TASK and LAK its effect on the Fermi level is uncertain.", "r²SCAN": 5.48}, {"member": "12.5% of the Zn sites (3.1×10²¹ cm⁻³)", "note": "It takes the site Zn 4c, beside 4 O. In HSE06, r²SCAN and LAK its carriers are neither clearly free nor clearly bound. In TASK its effect on the Fermi level is uncertain. In HSE06, r²SCAN and LAK a band edge isn't well defined. In TASK it mixes so much with the band that its mass is rough.", "r²SCAN": 5.32}]}]}